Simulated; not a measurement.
{"formula": "YB2C2", "space_group": "P4/mbm", "property": "phonon spectrum", "method": {"name": "harmonic phonons by finite displacements in r²SCAN", "program": "The DFT code for the forces and phonopy 4.13 for the interpolation, with our own scripts for the force constants and sums", "known_error": "In our tests on crystals that r²SCAN makes metals without moments, the entropy at 298 K was typically 2% from the measured one and at worst 13% too low (13 crystals), the highest optical frequency at Γ, without any longitudinal shift, typically 4% and at worst 14% (14), and the zone's boundary wasn't tested."}, "notes": ["The force constants are from frozen waves at 9 distinct wavevectors, on a superlattice that is at least 10 Å across.", "The electrons are smeared by 0.15 eV, which weakens any anomaly that comes from the Fermi surface.", "The sums over the modes are given whether or not the crystal survives to each temperature, and leave out anharmonicity, thermal expansion and the electrons' part.", "The k-points can move a metal's low modes far: in our tests a denser mesh raised one by half in one metal, and made a large imaginary one real in another.", "An instability that the Fermi surface causes between the calculated wavevectors could be missed, as could a weak one to a uniform strain.", "The Debye temperature is that of a Debye spectrum with the same mean frequency, and can lie far from the usual one, which rests on the sound waves.", "The dispersion's lines are in the reciprocal axes of the conventional cell, and run from Γ up to the wave that doubles the primitive cell. A point with * is interpolated, which is least sure for the lowest branches, and can make a real mode imaginary."], "values": {"has_imaginary_modes": false, "highest_frequency_cm-1": 1339, "optical_frequencies_at_gamma_cm-1": [156, 162, 162, 248, 260, 260, 270, 375, 403, 403, 483, 483, 581, 607, 625, 790, 808, 808, 843, 903, 935, 935, 957, 1170, 1183, 1183, 1332], "frequencies_at_zone_boundary_cm-1": {"X": [123, 123, 132, 132, 165, 165, 267, 267, 384, 384, 394, 394, 454, 454, 525, 525, 603, 603, 626, 626, 857, 857, 912, 912, 985, 985, 1185, 1185, 1271, 1271], "M": [131, 131, 153, 153, 180, 180, 274, 274, 360, 360, 371, 371, 417, 417, 587, 587, 623, 623, 638, 638, 761, 761, 890, 890, 1055, 1055, 1174, 1174, 1282, 1282], "Z": [143, 143, 168, 168, 189, 228, 228, 228, 249, 312, 354, 411, 411, 432, 432, 584, 619, 629, 782, 798, 811, 811, 900, 940, 940, 945, 1170, 1184, 1184, 1339], "R": [146, 146, 155, 155, 199, 199, 288, 288, 375, 375, 422, 422, 431, 431, 527, 527, 585, 585, 628, 628, 854, 854, 906, 906, 991, 991, 1184, 1184, 1277, 1277], "A": [147, 147, 148, 148, 193, 193, 296, 296, 367, 367, 404, 404, 453, 453, 582, 582, 601, 601, 626, 626, 758, 758, 894, 894, 1047, 1047, 1175, 1175, 1279, 1279]}, "dispersion_cm-1": {"(ζ, 0, 0)": {"ζ = 0": [0, 0, 0, 156, 162, 162, 248, 260, 260, 270, 375, 403, 403, 483, 483, 581, 607, 625, 790, 808, 808, 843, 903, 935, 935, 957, 1170, 1183, 1183, 1332], "ζ = 1/4*": [66, 88, 131, 150, 154, 166, 259, 268, 294, 336, 396, 400, 416, 467, 471, 585, 591, 607, 702, 741, 843, 851, 882, 939, 959, 985, 1173, 1186, 1215, 1315], "ζ = 1/2": [123, 123, 132, 132, 165, 165, 267, 267, 384, 384, 394, 394, 454, 454, 525, 525, 603, 603, 626, 626, 857, 857, 912, 912, 985, 985, 1185, 1185, 1271, 1271]}, "(ζ, ζ, 0)": {"ζ = 0": [0, 0, 0, 156, 162, 162, 248, 260, 260, 270, 375, 403, 403, 483, 483, 581, 607, 625, 790, 808, 808, 843, 903, 935, 935, 957, 1170, 1183, 1183, 1332], "ζ = 1/4*": [88, 111, 146, 153, 155, 169, 262, 271, 293, 382, 393, 431, 452, 452, 464, 512, 603, 611, 695, 737, 775, 869, 869, 893, 1014, 1014, 1175, 1179, 1240, 1305], "ζ = 1/2": [131, 131, 153, 153, 180, 180, 274, 274, 360, 360, 371, 371, 417, 417, 587, 587, 623, 623, 638, 638, 761, 761, 890, 890, 1055, 1055, 1174, 1174, 1282, 1282]}, "(0, 0, ζ)": {"ζ = 0": [0, 0, 0, 156, 162, 162, 248, 260, 260, 270, 375, 403, 403, 483, 483, 581, 607, 625, 790, 808, 808, 843, 903, 935, 935, 957, 1170, 1183, 1183, 1332], "ζ = 1/4": [98, 98, 147, 164, 164, 170, 241, 246, 246, 276, 365, 418, 418, 447, 447, 578, 615, 627, 790, 810, 810, 824, 902, 938, 938, 953, 1172, 1187, 1187, 1335], "ζ = 1/2": [143, 143, 168, 168, 189, 228, 228, 228, 249, 312, 354, 411, 411, 432, 432, 584, 619, 629, 782, 798, 811, 811, 900, 940, 940, 945, 1170, 1184, 1184, 1339]}}, "density_of_states": {"bin_width_cm-1": 100, "percent_of_modes": [1, 19, 8, 7, 14, 8, 7, 4, 10, 5, 3, 7, 5, 2]}, "mean_frequency_cm-1": 593, "mean_frequency_by_element_cm-1": {"Y": 161, "B": 712, "C": 690}, "debye_temperature_of_the_mean_frequency_K": 1137, "widest_gap_cm-1": 114, "branch_groups": [{"branches": 26, "range_cm-1": [0, 1055], "kinetic_energy_percent": {"B": 40, "C": 37, "Y": 23}}, {"branches": 4, "range_cm-1": [1169, 1339], "kinetic_energy_percent": {"C": 57, "B": 43}}], "zero_point_energy_meV_per_atom": 110.3, "vibrational_free_energy_meV_per_atom": {"50 K": 110, "100 K": 110, "200 K": 104, "298 K": 94, "600 K": 36, "1000 K": -90}, "vibrational_entropy_J_per_K_mol_atoms": {"50 K": 0.4, "100 K": 2.4, "200 K": 7.4, "298 K": 12.2, "600 K": 24.4, "1000 K": 35.6}, "isochoric_heat_capacity_J_per_K_mol_atoms": {"50 K": 1.4, "100 K": 4.6, "200 K": 10.1, "298 K": 14.1, "600 K": 20.5, "1000 K": 23.1}, "isochoric_specific_heat_at_298_K_J_per_g_K": 0.523, "mean_on_site_force_constant_N_per_m": {"Y": 148, "B": 383, "C": 417}, "rms_displacement_along_one_axis_at_298_K_Å": {"Y": 0.063, "B": 0.065, "C": 0.064}, "rms_displacement_along_one_axis_at_0_K_Å": {"Y": 0.035, "B": 0.053, "C": 0.052}, "rms_displacement_by_axis_at_298_K_Å": {"Y": {"c": 0.063, "perpendicular to c": 0.063}, "B": {"c": 0.08, "perpendicular to c": 0.055}, "C": {"c": 0.081, "perpendicular to c": 0.054}}}, "measured": ["Measured: Debye temperature 680 K (polycrystal, calorimetric, T^3 term of the heat capacity)."], "structure": {"cell": {"a": 5.336, "c": 3.578}, "sites": [["Y", "2a", 0, 0, 0], ["B", "4h", 0.1366, 0.6366, 0.5], ["C", "4h", 0.338, 0.838, 0.5]], "relaxed_in": "r²SCAN", "starting_structure": "a calculated one from the Materials Project"}, "ground_state": {"method": "r²SCAN", "program": "dft", "energy_above_hull_meV_per_atom": 0, "magnetic_order": "none"}, "notes_on_the_results": {"notes": ["The zone's boundary is listed only where a wave doubles the cell. The softest mode there has 86% of its kinetic energy on Y, and moves the atoms mostly along c. Y moves furthest."]}, "run_times": {"this_property": ["r²SCAN single point (10 atoms, 1,024 k-points): 12 s on 4 vCPUs (AMD EPYC).", "r²SCAN single point, 35 runs: from 8 s (10 atoms, 1,024 k-points) to 75 s (40 atoms, 256 k-points) on 16 vCPUs (AMD EPYC), summing to 19 min.", "phonopy, phonon spectrum and thermal properties from given force constants (10 atoms): 2 s on 4 vCPUs (AMD EPYC).", "phonopy, phonon density of states from given force constants (10 atoms): 1 s on 4 vCPUs (AMD EPYC).", "phonopy, phonon dispersion from given force constants (10 atoms): 1 s on 4 vCPUs (AMD EPYC).", "Together these used 5.2 vCPU-hours."]}}